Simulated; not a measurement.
{"formula": "C4H6DyFO6", "space_group": "C2/m", "property": "surface energy and band edges", "of": {"face": "(1 1 0)", "termination": "O, with H at 0.68 Å, C at 1.07 Å, CH (out of CHO) at 1.42 Å, O (out of CHO) at 1.84 Å, H at 2.02 Å, O at 2.73 Å, C at 2.96 Å, H at 3.20 Å and HO at 3.43 Å beneath it as cut"}, "method": {"name": "r²SCAN+rVV10 on a slab", "program": "our DFT code"}, "notes": ["The cut isn't flat, but goes round some atoms.", "The slab is bare and stoichiometric. A learned potential (PET-OMat) chose its cut and starting positions, from which r²SCAN+rVV10 relaxed it, with its middle held.", "The remaining notes are on the crystal's structure and ground state.", "Dy is calculated as trivalent, with its 4f electrons held in the core, so their moment and levels are left out. Its PAW file is pslibrary's, regenerated with an added f projector that was set by agreement with VASP.", "The gap in r²SCAN+rVV10 is usually too narrow, but the 4f levels that are left out, above all Pr's and Tb's, can really lie inside a wide gap, and make the real one narrower still."], "caution": "Some of these results are doubtful; see the notes after them.", "values": {"surface_energy_J_per_m2": null, "ionisation_energy_eV": null, "electron_affinity_eV": null}, "structure": {"cell": {"a": 9.018, "b": 9.714, "c": 8.809, "beta": 119.22}, "sites": [["Dy", "4i", 0.1003, 0, 0.2358], ["H", "8j", 0.0504, 0.3906, 0.242], ["H", "8j", 0.1223, 0.3359, 0.9596], ["H", "8j", 0.1698, 0.078, 0.5835], ["C", "8j", 0.0872, 0.3752, 0.8301], ["C", "8j", 0.1324, 0.2707, 0.7319], ["O", "4i", 0.2067, 0, 0.5399], ["O", "4i", 0.3257, 0, 0.1594], ["O", "8j", 0.079, 0.1492, 0.7211], ["O", "8j", 0.2206, 0.3088, 0.6652], ["F", "4g", 0, 0.1312, 0]], "relaxed_in": "r²SCAN+rVV10", "starting_structure": "a measured one from the Crystallography Open Database", "slab": {"atoms": 108, "thickness_A": 18.3, "surface_cell": {"a": 6.63, "b": 8.81, "gamma": 109.4}}}, "ground_state": {"method": "r²SCAN+rVV10", "program": "our DFT code", "energy_above_hull_meV_per_atom": 127, "magnetic_order_without_4f_moments": "none"}, "notes_on_the_results": {"notes": ["More than 3.5 Å below the face, neighbouring atoms move 0.6 Å against each other as the slab relaxes, so it may no longer be a piece of this crystal. So its figures are unreliable, and none is given as a value.", "The cut breaks 3.6 Dy–O (2.34 Å) bonds per nm², besides 3.6 H···O (1.89 Å) hydrogen bonds, for the two new faces together.", "The remaining notes are on the crystal's structure and ground state.", "Its volume ends 6% smaller than in the measured structure from which it began. The calculation leaves out thermal and zero-point expansion."], "on_the_method": {"known_error": "None applies, since it gives no value."}}, "run_times": {"this_property": ["The learned potential PET-OMat, first guess at the structure, which DFT may not use (36 atoms): 16 s on 4 vCPUs (AMD EPYC).", "The learned potential PET-OMat, screening and relaxations of candidate slabs, 4 runs: from 5.5 min (at most 128 atoms, 1 face) to 24 min (at most 128 atoms, 10 faces) on 16 vCPUs (AMD EPYC), summing to 46 min.", "Our DFT code, r²SCAN+rVV10 relaxation in a fixed cell, 12 runs (cell with vacuum): from 35 s (72 atoms, 9 k-points, 9 steps) to 68 s (108 atoms, 6 k-points, 13 steps) on 16 vCPUs (AMD EPYC), summing to 9.7 min.", "Our DFT code, r²SCAN+rVV10 single point, 19 runs: from 5 s (36 atoms, 48 k-points) to 40 s (108 atoms, 16 k-points, cell with vacuum) on 16 vCPUs (AMD EPYC), summing to 7.0 min.", "Our DFT code, r²SCAN+rVV10 single point (36 atoms, 4×4×4 k-mesh): 8 s on 16 vCPUs (AMD EPYC).", "Our DFT code, r²SCAN+rVV10 single point with band energies, 7 runs: from 6 s (36 atoms, 30 k-points, bands at 1 k-point) to 63 s (108 atoms, 12 k-points, bands at 17 k-points, cell with vacuum) on 16 vCPUs (AMD EPYC), summing to 5.4 min.", "Our DFT code, r²SCAN+rVV10 single point with band energies (36 atoms, 18 k-points, bands at 1 k-point): 14 s on 4 vCPUs (AMD EPYC).", "Our DFT code, HSE06 single point with band energies (36 atoms, 18 k-points, bands at 2 k-points): 70 s on 16 vCPUs (AMD EPYC).", "Our DFT code, HSE06 single point, 5 runs (72 atoms, 4 k-points, cell with vacuum): 8.3 to 13 min each on 16 vCPUs (AMD EPYC), summing to 54 min.", "Together these used 33 vCPU-hours.", "These runs were for 6 cuts of its faces together."]}}